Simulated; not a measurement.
{"formula": "La3AuGe", "space_group": "P-1", "property": "plasma frequency and Fermi velocity", "method": {"name": "r²SCAN", "program": "The DFT code and BoltzTraP2 26.3.1", "known_error": "In our tests on 28 metals, its plasma frequencies missed the measured ones by 13% in the median and were mostly too high, most of all in the magnets Fe and FeSn, at 1.7 and 2.6 times the measured."}, "notes": ["BoltzTraP2 interpolated the bands from 2899 irreducible k-points. The sums over the Fermi surface are at 300 K, without spin–orbit coupling. The plasma frequency is Drude's, unscreened. All electrons are taken to have one mean free path λ, which isn't calculated. Correlations that make electrons heavier are left out.", "These are the figures of the magnetic order that is given, and can change much with that order.", "The remaining notes are on the crystal's structure and ground state.", "r²SCAN can give a metal moments that are too large, or that the real one lacks, and can choose the wrong order."], "values": {"plasma_frequency_eV": 1.84, "rms_fermi_velocity_1e5_m_per_s": 2.34, "resistivity_times_mean_free_path_1e-16_ohm_m2": 36.7, "lowest_plasma_frequency_eV": 1.7, "highest_plasma_frequency_eV": 2.03, "resistivity_times_mean_free_path_along_best_axis_1e-16_ohm_m2": 31.2, "resistivity_times_mean_free_path_along_worst_axis_1e-16_ohm_m2": 42.0, "spin_polarisation_of_current_percent": 8}, "structure": {"cell": {"a": 6.221, "b": 6.269, "c": 8.195, "alpha": 82.64, "beta": 76.39, "gamma": 75.94}, "sites": [["La", "2i", 0.0595, 0.2143, 0.0785], ["La", "2i", 0.2083, 0.1919, 0.5307], ["La", "2i", 0.4173, 0.6625, 0.1914], ["Au", "2i", 0.2751, 0.6651, 0.5809], ["Ge", "2i", 0.4346, 0.8777, 0.8164]], "relaxed_in": "r²SCAN", "starting_structure": "a calculated one from the Alexandria database"}, "ground_state": {"method": "r²SCAN", "program": "dft", "energy_above_hull_meV_per_atom": 84, "magnetic_order": "ferrimagnetic", "kind_of_order_is_decided_in_this_method": false}, "notes_on_the_results": {"notes": ["The plasma frequency is 2.03 eV at 23° from [011], 1.77 at 12° from [01−1] and 1.70 at 14° from the normal to the bc plane, with a root mean square of 1.84.", "The resistivity times λ is 31.2 × 10⁻¹⁶ Ω m² at 23° from b, 38.5 at 16° from [01−1] and 42.0 at 15° from the normal to the bc plane, with a harmonic mean of 36.7.", "The mean plasma frequency is 1.35 eV for the majority spin and 1.25 eV for the minority spin, which add in squares. In these sums the two spins have 0.40 and 0.31 states per eV and atom, with root-mean-square velocities of 2.29 and 2.41 × 10⁵ m/s. With one relaxation time, the current's spin polarisation is 8%, in favour of the majority spin."]}, "run_times": {"this_property": ["r²SCAN single point with band energies, 11 runs (10 atoms, 320 k-points, spin-polarised): from 2.2 min (bands at 320 k-points) to 3.2 min (bands at 724 k-points) on 16 vCPUs (AMD EPYC), summing to 29 min.", "BoltzTraP2, band interpolation and Boltzmann transport, 4 runs (10 atoms, 14 bands): from 3 s (136 irreducible k-points) to 33 s (2,899 irreducible k-points) on 4 vCPUs (AMD EPYC), summing to 45 s.", "Together these used 7.8 vCPU-hours."]}}